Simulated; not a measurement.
{"formula": "Ba2CeCu2Te5", "space_group": "C2/m", "property": "electric field gradients and quadrupole couplings", "method": {"name": "r²SCAN+rVV10", "program": "dft", "known_error": "In our tests on 74 crystals, none a known magnet or with a U, 83 quadrupole couplings lay typically 10% from the measured ones, but small ones can be far off, and in four salts with nearly degenerate d orbitals Fe's Mössbauer splittings were mostly 1.6 to 3 times too large."}, "notes": ["The gradients are for atoms at rest. Vzz is the tensor's principal value of largest size. A coupling is the size of eQVzz/h, for the isotope's tabulated quadrupole moment Q (Stone, IAEA, INDC(NDS)-0833, 2021). A site's number counts its element's sites in the structure's order.", "Spin–orbit coupling is left out, which can move the gradients at and beside Ce and Te. In our tests it moved some heavy elements' by next to nothing, and Bi's in Bi₂Se₃ by over half.", "The gradients are those of the magnetic state, whose order, uneven filling of the orbitals or slight distortion can give a site a gradient or an asymmetry that the structure's symmetry forbids. Where it makes a site's atoms differ, the largest is given. An NQR line leaves out the hyperfine field of that order, which would split it.", "The remaining notes are on the crystal's structure and ground state.", "r²SCAN leaves the 4f electron of trivalent Ce at the Fermi level, which can make an insulator a metal. A partly filled 4f shell has several states in r²SCAN, and a calculation can end in one that is up to 0.1 eV per atom above the lowest.", "r²SCAN+rVV10 can give a metal moments that are too large, or that the real one lacks, and can choose the wrong order."], "caution": "Some of these results are doubtful; see the notes after them.", "values": {"sites": {"Ba": {"Vzz_1e21_V_per_m2": 2.92, "asymmetry": 0.09, "isotope": "137Ba", "quadrupole_coupling_size_MHz": 16.7, "highest_NQR_line_MHz": 8.35}, "Ce": {"Vzz_1e21_V_per_m2": null}, "Cu": {"Vzz_1e21_V_per_m2": 2.3, "asymmetry": 0.32, "Vzz_axis": "towards a neighbouring Te", "isotope": "63Cu", "quadrupole_coupling_size_MHz": 12.3, "highest_NQR_line_MHz": 6.23}, "Te1": {"Vzz_1e21_V_per_m2": 30.9, "asymmetry": 0.08}, "Te2": {"Vzz_1e21_V_per_m2": -14.8, "asymmetry": 0.97}, "Te3": {"Vzz_1e21_V_per_m2": 12.5, "asymmetry": 0.02}}}, "structure": {"cell": {"a": 14.872, "b": 4.489, "c": 10.314, "beta": 114.68}, "sites": [["Ba", "4i", 0.1772, 0, 0.7023], ["Ce", "2a", 0, 0, 0], ["Cu", "4i", 0.4501, 0, 0.7171], ["Te", "2d", 0, 0.5, 0.5], ["Te", "4i", 0.1482, 0, 0.3224], ["Te", "4i", 0.3769, 0, 0.066]], "relaxed_in": "r²SCAN+rVV10", "starting_structure": "a guess, made by putting other elements into another crystal's structure, and relaxing or resizing it with learned potentials"}, "ground_state": {"method": "r²SCAN+rVV10", "program": "dft", "energy_above_hull_meV_per_atom": 11, "magnetic_order": "antiferromagnetic"}, "notes_on_the_results": {"notes": ["In 10²¹ V/m², Vzz comes out as +5.04 (asymmetry 0.59) at Ce. That isn't given as a value, since the f shell may be partly filled, and this calculation can't be relied on for which of its orbitals are filled.", "By Löwdin's projections, Cu's d orbitals hold 9.78 electrons, and dxy + dx²−y² − (dxz + dyz)/2 − dz² is +0.02, with z along the axis of Vzz. These counts move charge from anions to cations, so they compare only between sites with like neighbours, and to about 0.03 electron. A positive imbalance makes Vzz more positive, but uneven p orbitals, which aren't counted, often outweigh it.", "At Ba, Te1, Te2 and Te3, a coarser mesh of k-points may change the gradient by up to a quarter, or by 0.04 × 10²¹ V/m² where it is small.", "Where the asymmetry is near 1, Vzz's sign and axis say little."]}, "run_times": {"this_property": ["r²SCAN+rVV10 single point with electric field gradients, 2 runs (20 atoms, spin-polarised): 13 min (175 k-points) and 45 min (336 k-points) on 16 vCPUs (Intel Xeon).", "r²SCAN+rVV10 single point (20 atoms, 200 k-points, spin-polarised): 7.2 min on 32 vCPUs (Intel Xeon).", "Together these used 19 vCPU-hours."]}}